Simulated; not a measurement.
{"formula": "YAu2Ga", "space_group": "P6_3/mmc", "property": "surface energy and work function", "of": {"face": "(0 0 0 1)", "terminations": ["half a plane of Au, with Ga at 0.79 Å beneath it as cut", "half a plane of Au, with Y at 1.47 Å beneath it as cut"]}, "method": {"name": "r²SCAN on a slab", "program": "dft", "known_error": "In our r²SCAN tests, work functions were 0.2 eV too low on average and up to 0.7 (37 faces of 16 crystals), and five elements' mean surface energies within 21% of measurement; compounds' are untested."}, "notes": ["The surface stress is rough: in our test on one face of a metal, it went from 0.8 to 1.9 N/m with the mesh and the thickness.", "The cut leaves half of one plane on each side, and a face that ends in a whole plane can have very different values.", "The cut breaks 16.9 Y–Au (3.00 to 3.06 Å), 16.9 Y–Ga (3.46 Å), 11.2 Au–Au (2.95 to 3.06 Å) and 8.4 Au–Ga (2.73 Å) bonds per nm², for the two new faces together.", "The slab's two sides differ, so its energy and stress are their means, and any pair of numbers is in the order of the terminations.", "The slab is bare and stoichiometric. A learned potential (PET-OMat) chose its cut and starting positions, from which r²SCAN relaxed it, with its middle held. A reconstruction may have been missed, and no other thickness was tried.", "The values leave out spin–orbit coupling."], "caution": "Some of these results are doubtful; see the notes after them.", "values": {"mean_surface_energy_J_per_m2": 1.17, "work_function_eV": [4.31, 3.66], "mean_tensile_surface_stress_averaged_over_directions_N_per_m": 1.4, "outer_atoms_move_out_from_slab_middle_A": [{"Au": -0.34}, {"Au": 0.17}]}, "structure": {"cell": {"a": 4.533, "c": 9.064}, "sites": [["Y", "2c", "1/3", "2/3", 0.25], ["Au", "4f", "1/3", "2/3", 0.5875], ["Ga", "2a", 0, 0, 0]], "relaxed_in": "r²SCAN", "starting_structure": "a calculated one from the Alexandria database", "slab": {"atoms": 32, "thickness_A": 18.1, "surface_cell": {"a": 4.53, "b": 7.85, "gamma": 90.0}}}, "ground_state": {"method": "r²SCAN", "program": "dft", "energy_above_hull_meV_per_atom": 17, "magnetic_order": "none"}, "notes_on_the_results": {"notes": ["Another cut of this face gives 1.19 J/m², as the mean of its two sides.", "Another cut of this face, which the learned potential puts about as low or lower, wasn't calculated to the end or failed a check."]}, "run_times": {"this_property": ["The learned potential PET-OMat, first guess at the structure, which DFT may not use (8 atoms): 7 s on 4 vCPUs (AMD EPYC).", "The learned potential PET-OMat, screening and relaxations of candidate slabs, 4 runs (at most 112 atoms): from 41 s (1 face) to 6.5 min (13 faces) on 16 vCPUs (AMD EPYC), summing to 10 min.", "r²SCAN relaxation in a fixed cell, 7 runs (cell with vacuum): from 16 s (16 atoms, 64 k-points, 4 steps) to 1.9 min (64 atoms, 16 k-points, 7 steps) on 16 vCPUs, summing to 6.5 min.", "r²SCAN single point, 10 runs: from 10 s (16 atoms, 144 k-points, cell with vacuum) to 2.4 min (48 atoms, 36 k-points, cell with vacuum) on 16 vCPUs, summing to 9.9 min.", "r²SCAN single point, 3 runs (8 atoms): from 28 s (1,152 k-points) to 2.2 min (1,320 k-points) on 4 vCPUs (Intel Xeon), summing to 4.0 min.", "Together these used 7.3 vCPU-hours.", "These runs were for 7 cuts of its faces together."]}}